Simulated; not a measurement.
{"series": "Co(Me-amd)* → Co* + Me-amd* (Me-amd is N,N'-dimethylacetamidinate, C4H9N2), on the clean faces of conductors", "what_changes": "the face", "about": "These values are gathered from the members' own records, and the series may have further members that aren't given here. A pair of members is compared in the methods that have both. The methods disagree on it if two put it in opposite orders, each by more than any stated margin, and it's otherwise too close to tell if one is within that margin. Signs are counted likewise. A percentage is null where the mean size is within the margin. Agreement between methods doesn't show that they're right.", "quantities": [{"quantity": "the reaction's energy, in eV", "methods_and_checks": ["Plane-wave PAW DFT. rev-vdW-DF2 made the structures and vibrations, from starts that learned potentials proposed, and r²SCAN+rVV10, optB88-vdW and RPBE are single points on those structures. optB88-vdW is close kin to rev-vdW-DF2, so their agreement shows little, and RPBE has no dispersion, so it binds large fragments too weakly. A star marks what is adsorbed. Each fragment is alone in its cell on a clean face, where a film that grows is crowded and rough. Energies are electronic, with no zero-point energy unless they say so. Against 9 binding energies of H, O and small molecules on Ru, Rh and Ir, derived from measurements, the mean absolute error was 0.33 eV (29% of the mean size) in rev-vdW-DF2, 0.49 (43%) in r²SCAN+rVV10, 0.33 (29%) in optB88-vdW and 0.29 (25%) in RPBE. In rev-vdW-DF2, all of them were too strong. RPBE's error is mostly that of NH₃ and two alkanes, which it binds too weakly or not at all. In rev-vdW-DF2, 7 differences between them of over 0.2 eV (0.61 on average) were 25% off, and 100% had the right sign. So rev-vdW-DF2 missed our pass mark (0.2 eV and 25%, with differences under 50% off and 85% right in sign). Trends between faces are barely tested. No measured case had a halogen, a precursor or a large ligand, or was on Mo or a compound. In all 26 whole reactions that were checked against tabulated enthalpies (of metal halides, carbonyls and RuO₄), all four methods put the way from the gaseous precursor to the film too far uphill, by a mean 1.6 to 1.9 eV a molecule (47% to 57% of the mean size). Their spread doesn't show this error, and how it's shared among the steps is unknown."], "members": [{"member": "Co(0001)", "rev-vdW-DF2": 0.01, "r²SCAN+rVV10": -0.04, "optB88-vdW": 0.03, "RPBE": 0.01}, {"member": "CoAl(110)", "note": "Co(Me-amd)* has a moment, but r²SCAN+rVV10 would make the whole slab a magnet. So that method ran without spin, and its energy includes rev-vdW-DF2's change with spin, of -0.36 eV. Co* has a moment, but r²SCAN+rVV10 would make the whole slab a magnet. So that method ran without spin, and its energy includes rev-vdW-DF2's change with spin, of -0.68 eV. Co* has a moment in RPBE that differs from rev-vdW-DF2's by over 2 μB, so that energy may include the slab's own magnetism. Co* had the program's warning on its electronic state: unconfirmed state.", "rev-vdW-DF2": -0.27, "optB88-vdW": -0.23, "RPBE": -0.38}, {"member": "CoSi(100)", "note": "Co(Me-amd)* has a moment, but r²SCAN+rVV10 would make the whole slab a magnet. So that method ran without spin, and its energy includes rev-vdW-DF2's change with spin, of -0.04 eV. Co* has a moment, but r²SCAN+rVV10 would make the whole slab a magnet. So that method ran without spin, and its energy includes rev-vdW-DF2's change with spin, of -0.08 eV.", "rev-vdW-DF2": 0.34, "r²SCAN+rVV10": 0.44, "optB88-vdW": 0.32, "RPBE": 0.16}, {"member": "CoSi₂(110)", "optB88-vdW": -0.5, "RPBE": -0.55}, {"member": "CoSi₂(111)", "rev-vdW-DF2": 0.31, "r²SCAN+rVV10": -0.07, "optB88-vdW": 0.38, "RPBE": 0.54}]}, {"quantity": "the barrier, as the rise from the reactants to the highest of them, the top and the products, in eV", "methods_and_checks": ["Plane-wave PAW DFT. rev-vdW-DF2 made the structures and vibrations, from starts that learned potentials proposed, and r²SCAN+rVV10, optB88-vdW and RPBE are single points on those structures. optB88-vdW is close kin to rev-vdW-DF2, so their agreement shows little, and RPBE has no dispersion, so it binds large fragments too weakly. A star marks what is adsorbed. Each fragment is alone in its cell on a clean face, where a film that grows is crowded and rough. Energies are electronic, with no zero-point energy unless they say so. Against 15 barriers of small molecules on Ru, Rh, Ir and NiAl, derived from measurements (three are those of functionals that match molecular beams, one of them RPBE), the mean absolute error was 0.41 eV (46% of the mean size) in rev-vdW-DF2, 0.50 (55%) in r²SCAN+rVV10, 0.35 (39%) in optB88-vdW and 0.16 (18%) in RPBE. On average rev-vdW-DF2 put the 7 from the gas 0.56 eV (77%) too low, the 5 splittings on the surface 0.29 eV (31%) too low and the 3 recombinations 0.28 eV (22%) too high. In rev-vdW-DF2, 29 differences between them of over 0.2 eV (0.87 on average) were 58% off, and 86% had the right sign. So rev-vdW-DF2 missed our pass mark (0.2 eV and 25%, with differences under 50% off and 85% right in sign). RPBE met it. Trends between faces are barely tested. No measured case had a halogen, a precursor or a large ligand, or was on Mo or a silicide. In all 26 whole reactions that were checked against tabulated enthalpies (of metal halides, carbonyls and RuO₄), all four methods put the way from the gaseous precursor to the film too far uphill, by a mean 1.6 to 1.9 eV a molecule (47% to 57% of the mean size). Their spread doesn't show this error, and how it's shared among the steps is unknown."], "members": [{"member": "Co(0001)", "note": "On a rigid slab the saddle has no imaginary mode, so its lowest one is left out of the rates.", "rev-vdW-DF2": 0.22, "r²SCAN+rVV10": 0.31, "optB88-vdW": 0.2, "RPBE": 0.17}, {"member": "CoAl(110)", "note": "Co(Me-amd)* has a moment, but r²SCAN+rVV10 would make the whole slab a magnet. So that method ran without spin, and its energy includes rev-vdW-DF2's change with spin, of -0.36 eV. Co* has a moment, but r²SCAN+rVV10 would make the whole slab a magnet. So that method ran without spin, and its energy includes rev-vdW-DF2's change with spin, of -0.68 eV. Co* has a moment in RPBE that differs from rev-vdW-DF2's by over 2 μB, so that energy may include the slab's own magnetism. Co* had the program's warning on its electronic state: unconfirmed state. The top has a moment, but r²SCAN+rVV10 would make the whole slab a magnet. So that method ran without spin, and its energy includes rev-vdW-DF2's change with spin, of -0.54 eV. The top has a moment in RPBE that differs from rev-vdW-DF2's by over 2 μB, so that energy may include the slab's own magnetism. The top had the program's warning on its electronic state: unconfirmed state. ", "rev-vdW-DF2": 0.22, "optB88-vdW": 0.18, "RPBE": 0.13}, {"member": "CoSi(100)", "note": "Co(Me-amd)* has a moment, but r²SCAN+rVV10 would make the whole slab a magnet. So that method ran without spin, and its energy includes rev-vdW-DF2's change with spin, of -0.04 eV. Co* has a moment, but r²SCAN+rVV10 would make the whole slab a magnet. So that method ran without spin, and its energy includes rev-vdW-DF2's change with spin, of -0.08 eV. The top has a moment, but r²SCAN+rVV10 would make the whole slab a magnet. So that method ran without spin, and its energy includes rev-vdW-DF2's change with spin, of -0.13 eV.", "rev-vdW-DF2": 0.62, "r²SCAN+rVV10": 0.73, "optB88-vdW": 0.6, "RPBE": 0.56}, {"member": "CoSi₂(110)", "optB88-vdW": 0.49, "RPBE": 0.59}, {"member": "CoSi₂(111)", "note": "In DFT a rough band between a minimum of the reactants and one of the products showed no saddle above both, so the top is the highest minimum on it.", "rev-vdW-DF2": 0.98, "r²SCAN+rVV10": 0.82, "optB88-vdW": 1.0, "RPBE": 1.21}]}]}